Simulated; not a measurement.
{"stack_from_the_bottom_up": "Ru(0001) | 1 atomic plane of Mo(110) | Ru(0001)", "subject": "The electrical resistance and the adhesion of a thin crystalline layer between two conductors, as at the floor of a via in a chip's wiring.", "series": ["Conductors on both sides of 1 atomic plane of Mo(110) (what changes is the conductor, and with it the match of the lattices)", "Films of Mo(110) between two crystals of Ru(0001) (what changes is the film's thickness)"], "method": {"structure": "Plane-wave PAW r²SCAN in our DFT code, at 0 K, with a smooth cutoff centred on 450 eV and no spin–orbit coupling. The slab has 164 atoms and 96 Å², with vacuum beyond it and a dipole correction. Its crystals share one plane lattice, at which each bulk was relaxed along the normal. Each lead's outer planes keep that bulk's spacing, and the upper ones move as one block. The rest was relaxed with 10 k-points in the plane and 0.2 eV of Gaussian smearing, without spin.", "search": "The learned potentials PET-MAD-XS and PET-MAD proposed forms, in 360 relaxations and short anneals. Those varied each crystal's translation and twin, and the number of each lead's atoms at its face (by whole formula units), which come from or go to its bulk. 2 of 2 independent searches ended within 0.01 J/m² of PET-MAD's lowest. r²SCAN relaxed 2 forms, and the lowest that kept both leads' crystals whole is given. The faces, their terminations and orientation, and the repeat were chosen, and not searched. The interfaces were kept sharp, so mixing and reaction weren't tried.", "resistance": "Landauer transmission at zero bias between two semi-infinite perfect crystals, from plane-wave PAW DFT in our DFT code, in r²SCAN, PBEsol and LAK (the meta-GGA of Lebeda, Aschebrock and Kümmel), all on one structure. The junction's potential comes from a slab of 329 atoms, with about 15 Å or more of each crystal, k-points that span 38 Å or more, a Gaussian smearing of 0.1 eV and no search for lower electronic states. Each crystal's potential comes from a bulk run of its own. The plane waves fade out smoothly around 450 eV in r²SCAN, 360 eV in PBEsol and 570 eV in LAK. The conductance per area, G, is averaged over the electrons' energies at 300 K, with the atoms at rest, and is summed over 50 inequivalent k-points in r²SCAN, on a fixed mesh of 12×8. With G₁ and G₂ the perfect crystals' ballistic conductances, the specific resistance is 1/G − (1/G₁ + 1/G₂)/2, a formula that takes the arriving electrons' directions to be randomised. 1 fΩ m² is 10⁻¹⁵ Ω m².", "adhesion": "The work of adhesion parts two materials. A bare lead is left with a perfect, pure face, for which any atoms come from or go to its bulk, and a film stays on its other side. The stack has the same layers from both ends, so only its upper side was parted. Each half keeps the stack's plane lattice, and was shaken and relaxed by r²SCAN, with no search for reconstructions. The energies are single points with 18 k-points and 0.15 eV of smearing, extrapolated to none, each with a search for lower electronic states, which tries other magnetic orders in r²SCAN only. PBEsol and RPBE use r²SCAN's structures, scaled evenly to their own mean volume of the two leads."}, "checks_and_errors": {"resistance": "This method missed its lab check. On sharp joins of 27 pairs of elemental metals, the main method differed from the resistances measured in cold, mostly sputtered multilayers by a factor of 1.8 on average, with 16 too high, and several off by over threefold. A magnet counted by a quarter of the sum of its two spins' resistances. Without the 4 pairs that mix most in those samples the mean factor was 1.6. Where two pairs' measurements differ by over 75%, it ordered them rightly 83% of the time. Through a layer of h-BN it was many orders of magnitude under the one measurement, whose transferred sheet may not have been in clean contact. We found no usable measurement for a conducting liner, a residue or a compound's join. As a second code, SIESTA with TBtrans repeated 88 of our smaller junctions in PBEsol, on the same structures and by the same formula. Of those, 53 had a liner or residue, and 81 were drawn at random. It gave no result on 2 more. It hadn't finished 2 more. Our DFT code's whole resistance differed from SIESTA's by a median 1.9%, and by at most 17%.", "adhesion": "Works of adhesion missed our lab check, on 12 similar pairs, nearly all with Cu. Clean cells at 0 K differed from the measurements, most of which were made hot, by 99% of their size on average (10 too high).", "our_tests_of_these_stacks": "In 12 stacks, longer leads with refined k-points moved the resistance by under 4%, but by 9% through graphene. In eight, denser k-points moved the work by under 1%. Relaxing 4 Å more of each lead moved the work by up to 3%, and the resistance by up to 4% in six joins and by 5, 9 and 21% through three crystalline films. In 11 such stacks drawn at random, a search of twice the effort from another seed found a form over 0.01 J/m² lower once, by 0.08 J/m². The match matters more: Mo(001) | TiN(001) | Mo(001) had about three times the resistance and twice the adhesion with Mo[100] along TiN[110], atom for atom, as with their cube axes aligned, at 8:9 cells.", "limits": "The film has no vacancies or grain boundaries, and its atoms are at rest, so it lacks a real film's own resistivity, and its resistance needn't rise with its thickness. A real liner is often amorphous, off its formula or oxidised. A small repeat has no widely spaced misfit dislocations, and fixes the crystals' orientation and strain."}, "layers_in_r²SCAN": {"lower Ru": {"crystal": "hcp", "surface_cells": 15, "principal_strains_in_the_plane_percent": [0.9, 0.2], "strain_along_the_normal_percent": -0.3}, "Mo": {"crystal": "bcc", "surface_cells": 14, "principal_strains_in_the_plane_percent": [-0.4, -1.8], "height_from_its_lowest_atom_to_its_highest_A": 0.0, "mean_and_largest_distance_of_an_atom_from_its_crystal's_site_A": [0.91, 1.26], "least_angle_between_its_closest_rows_and_those_of_the_crystal_below_deg": 11}, "upper Ru": {"crystal": "hcp", "surface_cells": 15, "principal_strains_in_the_plane_percent": [0.9, 0.2], "strain_along_the_normal_percent": -0.3, "least_angle_between_its_closest_rows_and_those_of_the_crystal_below_deg": 11}, "atoms_added_to_the_lower_and_the_upper_lead's_perfect_face": [0, 0]}, "resistance": {"by_method": {"r²SCAN": {"specific_resistance_fOhm_m2": 0.469, "conductance_per_fOhm_m2": 0.9367, "perfect_crystal's_ballistic_conductance_per_fOhm_m2": 1.67, "percent_of_channels_reflected": 43.9, "change_in_the_resistance_on_every_other_k_point_percent": -4.0}, "PBEsol": {"specific_resistance_fOhm_m2": 0.458, "conductance_per_fOhm_m2": 0.9419, "perfect_crystal's_ballistic_conductance_per_fOhm_m2": 1.66, "percent_of_channels_reflected": 43.2, "change_in_the_resistance_on_every_other_k_point_percent": -4.8}, "LAK": {"specific_resistance_fOhm_m2": 0.481, "conductance_per_fOhm_m2": 0.9295, "perfect_crystal's_ballistic_conductance_per_fOhm_m2": 1.68, "percent_of_channels_reflected": 44.7, "change_in_the_resistance_on_every_other_k_point_percent": -3.0}}, "range_across_methods_as_percent_of_their_mean": 4.9, "what_it_adds_to_a_via_of_10_by_10_nm_in_r²SCAN_ohm": 4.69}, "adhesion": {"Mo | upper Ru": {"work_of_adhesion_J_m2": {"r²SCAN": 5.58, "PBEsol": 5.9, "RPBE": 4.82}, "work_functions_of_the_parted_faces_in_r²SCAN_eV": {"lower half": 4.81, "upper half": 4.93}}}, "with_copper_for_comparison": {"Cu(111) | 1 atomic plane of Mo(110) | Cu(111)": {"specific_resistance_fOhm_m2": {"r²SCAN": 0.566, "PBEsol": 0.572, "LAK": 0.561}, "work_of_adhesion_J_m2": {"r²SCAN": 3.84, "PBEsol": 4.08, "RPBE": 3.08}}}, "bonds_and_charges_in_r²SCAN": {"lower Ru | Mo": {"spacing_of_the_two_first_layers_A": 2.22, "their_ranges_of_heights_A": [0.04, 0.0], "pairs_of_the_two_materials": {"Ru-Mo": {"shortest_A": 2.66, "within_3.48_A": {"per_nm2": 43.7, "mean_A": 2.72}}}, "atoms_at_the_interface": {"lower Ru": {"Ru": {"atoms": 15, "mean_bader_charge_e": -0.21}}, "Mo": {"Mo": {"atoms": 14, "mean_bader_charge_e": 0.46}}}}, "Mo | upper Ru": {"spacing_of_the_two_first_layers_A": 2.22, "their_ranges_of_heights_A": [0.0, 0.04], "pairs_of_the_two_materials": {"Mo-Ru": {"shortest_A": 2.66, "within_3.48_A": {"per_nm2": 43.7, "mean_A": 2.72}}}, "atoms_at_the_interface": {"Mo": {"Mo": {"atoms": 14, "mean_bader_charge_e": 0.46}}, "upper Ru": {"Ru": {"atoms": 15, "mean_bader_charge_e": -0.21}}}}, "the leads' deeper relaxed planes": {"lower Ru": {"Ru": {"atoms": 30, "mean_bader_charge_e": 0.0}}, "upper Ru": {"Ru": {"atoms": 30, "mean_bader_charge_e": 0.0}}}, "net_bader_charge_e_per_nm2": {"lower Ru": -3.4, "Mo": 6.7, "upper Ru": -3.4}}, "notes": ["The Mo is partly rebuilt, with its atoms 0.9 Å from its crystal's sites on average, and up to 1.3 Å."], "structure": {"about": "The relaxed slab. Its first 30 atoms and its next 30 are perfect crystal, which the lower and the upper lead continue.", "cell_A": [[8.1371, 0.0, 0.0], [1.4067, 11.8082, 0.0], [0.0, 0.0, 35.0]], "atoms_A": [["Ru", -0.001, 0.001, 8.624], ["Ru", 6.79, 2.363, 8.624], ["Ru", 5.444, 4.724, 8.624], ["Ru", 4.098, 7.086, 8.624], ["Ru", 2.752, 9.448, 8.624], ["Ru", 2.712, 0.001, 8.624], ["Ru", 1.366, 2.363, 8.624], ["Ru", 8.157, 4.724, 8.624], ["Ru", 6.81, 7.086, 8.624], ["Ru", 5.464, 9.448, 8.624], ["Ru", 5.424, 0.001, 8.624], ["Ru", 4.078, 2.363, 8.624], ["Ru", 2.732, 4.724, 8.624], ["Ru", 1.386, 7.086, 8.624], ["Ru", 8.177, 9.448, 8.624], ["Ru", 2.76, 11.02, 6.5], ["Ru", 8.145, 1.573, 6.5], ["Ru", 6.799, 3.935, 6.5], ["Ru", 5.452, 6.297, 6.5], ["Ru", 4.106, 8.658, 6.5], ["Ru", 5.473, 11.02, 6.5], ["Ru", 2.72, 1.573, 6.5], ["Ru", 1.374, 3.935, 6.5], ["Ru", 8.165, 6.297, 6.5], ["Ru", 6.819, 8.658, 6.5], ["Ru", 8.185, 11.02, 6.5], ["Ru", 5.432, 1.573, 6.5], ["Ru", 4.086, 3.935, 6.5], ["Ru", 2.74, 6.297, 6.5], ["Ru", 1.394, 8.658, 6.5], ["Ru", 2.752, 9.448, 25.803], ["Ru", 4.098, 7.086, 25.803], ["Ru", 5.444, 4.724, 25.803], ["Ru", 6.79, 2.363, 25.803], ["Ru", -0.001, 0.001, 25.803], ["Ru", 8.176, 9.448, 25.803], ["Ru", 1.385, 7.086, 25.803], ["Ru", 2.731, 4.724, 25.803], ["Ru", 4.078, 2.363, 25.803], ["Ru", 5.424, 0.001, 25.803], ["Ru", 5.464, 9.448, 25.803], ["Ru", 6.81, 7.086, 25.803], ["Ru", 8.156, 4.724, 25.803], ["Ru", 1.365, 2.363, 25.803], ["Ru", 2.711, 0.001, 25.803], ["Ru", 4.106, 8.658, 27.927], ["Ru", 5.452, 6.297, 27.927], ["Ru", 6.798, 3.935, 27.927], ["Ru", 8.144, 1.573, 27.927], ["Ru", 2.76, 11.02, 27.927], ["Ru", 1.394, 8.658, 27.927], ["Ru", 2.74, 6.297, 27.927], ["Ru", 4.086, 3.935, 27.927], ["Ru", 5.432, 1.573, 27.927], ["Ru", 8.185, 11.02, 27.927], ["Ru", 6.818, 8.658, 27.927], ["Ru", 8.164, 6.297, 27.927], ["Ru", 1.373, 3.935, 27.927], ["Ru", 2.72, 1.573, 27.927], ["Ru", 5.472, 11.02, 27.927], ["Ru", 2.761, 10.993, 14.993], ["Ru", 8.148, 1.566, 15.003], ["Ru", 6.801, 3.934, 15.012], ["Ru", 5.448, 6.299, 15.012], ["Ru", 4.089, 8.671, 14.991], ["Ru", 5.464, 11.016, 14.974], ["Ru", 2.722, 1.569, 15.002], ["Ru", 1.378, 3.934, 15.008], ["Ru", 8.17, 6.297, 15.013], ["Ru", 6.818, 8.664, 15.009], ["Ru", 8.196, 11.014, 14.977], ["Ru", 5.432, 1.563, 15.006], ["Ru", 4.082, 3.926, 15.005], ["Ru", 2.742, 6.31, 14.974], ["Ru", 1.414, 8.672, 14.993], ["Ru", 0.009, -0.002, 12.867], ["Ru", 6.789, 2.366, 12.866], ["Ru", 5.445, 4.721, 12.872], ["Ru", 4.103, 7.097, 12.87], ["Ru", 2.751, 9.448, 12.822], ["Ru", 2.701, -0.001, 12.865], ["Ru", 1.365, 2.364, 12.866], ["Ru", 8.154, 4.724, 12.871], ["Ru", 6.81, 7.086, 12.877], ["Ru", 5.458, 9.439, 12.868], ["Ru", 5.424, 0.003, 12.859], ["Ru", 4.079, 2.363, 12.861], ["Ru", 2.731, 4.722, 12.864], ["Ru", 1.38, 7.096, 12.872], ["Ru", 8.182, 9.439, 12.871], ["Ru", 2.761, 11.024, 10.736], ["Ru", 8.145, 1.574, 10.742], ["Ru", 6.799, 3.936, 10.743], ["Ru", 5.453, 6.297, 10.743], ["Ru", 4.109, 8.656, 10.737], ["Ru", 5.476, 11.022, 10.745], ["Ru", 2.72, 1.574, 10.741], ["Ru", 1.374, 3.937, 10.743], ["Ru", 8.165, 6.297, 10.744], ["Ru", 6.819, 8.658, 10.741], ["Ru", 8.183, 11.022, 10.746], ["Ru", 5.433, 1.574, 10.741], ["Ru", 4.087, 3.937, 10.742], ["Ru", 2.74, 6.294, 10.748], ["Ru", 1.391, 8.657, 10.737], ["Mo", 4.05, 11.757, 17.214], ["Mo", 4.077, 2.355, 17.214], ["Mo", 5.435, 4.734, 17.214], ["Mo", 4.072, 7.204, 17.214], ["Mo", 5.374, 9.428, 17.214], ["Mo", 6.823, 11.736, 17.214], ["Mo", 6.785, 2.321, 17.214], ["Mo", 8.157, 4.731, 17.214], ["Mo", 6.806, 7.125, 17.214], ["Mo", 8.249, 9.421, 17.214], ["Mo", 1.475, 11.73, 17.214], ["Mo", 1.365, 2.346, 17.214], ["Mo", 2.734, 4.798, 17.214], ["Mo", 1.401, 7.193, 17.214], ["Ru", 4.089, 8.671, 19.437], ["Ru", 5.448, 6.299, 19.415], ["Ru", 6.801, 3.934, 19.415], ["Ru", 8.148, 1.566, 19.424], ["Ru", 2.761, 10.993, 19.434], ["Ru", 1.414, 8.672, 19.434], ["Ru", 2.742, 6.31, 19.453], ["Ru", 4.082, 3.926, 19.422], ["Ru", 5.432, 1.563, 19.422], ["Ru", 8.196, 11.014, 19.451], ["Ru", 6.818, 8.664, 19.418], ["Ru", 8.17, 6.297, 19.415], ["Ru", 1.378, 3.934, 19.419], ["Ru", 2.722, 1.569, 19.426], ["Ru", 5.464, 11.016, 19.453], ["Ru", 2.751, 9.448, 21.605], ["Ru", 4.103, 7.097, 21.558], ["Ru", 5.445, 4.721, 21.555], ["Ru", 6.789, 2.366, 21.561], ["Ru", 0.009, -0.002, 21.56], ["Ru", 8.182, 9.439, 21.557], ["Ru", 1.38, 7.096, 21.556], ["Ru", 2.731, 4.722, 21.563], ["Ru", 4.079, 2.363, 21.566], ["Ru", 5.424, 0.003, 21.568], ["Ru", 5.458, 9.439, 21.559], ["Ru", 6.81, 7.086, 21.551], ["Ru", 8.154, 4.724, 21.556], ["Ru", 1.365, 2.364, 21.561], ["Ru", 2.701, -0.001, 21.562], ["Ru", 4.109, 8.656, 23.69], ["Ru", 5.453, 6.297, 23.684], ["Ru", 6.798, 3.936, 23.685], ["Ru", 8.145, 1.574, 23.685], ["Ru", 2.761, 11.024, 23.691], ["Ru", 1.39, 8.657, 23.69], ["Ru", 2.74, 6.294, 23.679], ["Ru", 4.087, 3.937, 23.685], ["Ru", 5.433, 1.574, 23.686], ["Ru", 8.182, 11.022, 23.681], ["Ru", 6.819, 8.658, 23.686], ["Ru", 8.164, 6.297, 23.683], ["Ru", 1.374, 3.937, 23.684], ["Ru", 2.72, 1.574, 23.686], ["Ru", 5.476, 11.022, 23.682]]}, "run_times": ["r²SCAN relaxation of a bulk crystal, in our DFT code, 2 runs (1 to 2 atoms): 4 to 7 s each on 8 vCPUs (AMD EPYC).", "r²SCAN relaxation of the bulk crystals on their common plane lattice, in our DFT code (2 atoms): 101 s on 16 vCPUs (Intel Xeon).", "search for the stack's forms with the learned potentials PET-MAD-XS and PET-MAD, 2 runs (164 atoms): 732 to 1,123 s each on 16 vCPUs (AMD EPYC).", "r²SCAN relaxation of the stack, in our DFT code, 2 runs (164 atoms): 24 to 38 s each on one H100.", "r²SCAN single point, in our DFT code, 2 runs (89 to 164 atoms): 56 to 108 s each on one H100.", "r²SCAN relaxation of one of the parted halves, in our DFT code, 2 runs (75 to 89 atoms): 228 to 273 s each on 16 vCPUs (Intel Xeon 6975P-C).", "r²SCAN single point, in our DFT code, in which at least one calculation stopped for want of memory: 857 s on 16 vCPUs (Intel Xeon).", "PBEsol relaxation of a bulk crystal, in our DFT code (2 atoms): 10 s on 8 vCPUs (AMD EPYC).", "PBEsol single point, in our DFT code, in which at least one calculation stopped for want of memory: 431 s on 16 vCPUs (Intel Xeon).", "PBEsol single point, in our DFT code (89 atoms): 355 s on 32 vCPUs (AMD EPYC).", "RPBE relaxation of a bulk crystal, in our DFT code (2 atoms): 7 s on 8 vCPUs (AMD EPYC).", "RPBE single point, in our DFT code, in which at least one calculation stopped for want of memory: 215 s on 16 vCPUs (AMD EPYC).", "RPBE single point, in our DFT code, 2 runs (89 to 164 atoms): 33 to 63 s each on one H100.", "r²SCAN single point, in our DFT code (75 atoms): 2,988 s on 16 vCPUs (Intel Xeon).", "PBEsol single point, in our DFT code (75 atoms): 1,441 s on 16 vCPUs (Intel Xeon).", "RPBE single point, in our DFT code (75 atoms): 918 s on 16 vCPUs (Intel Xeon Platinum 8488C).", "PBEsol single point, in our DFT code (164 atoms): 59 s on one H100.", "r²SCAN transmission in our DFT code (329 atoms): 206 s on one H100.", "PBEsol transmission in our DFT code (329 atoms): 198 s on one H100.", "LAK transmission in our DFT code (329 atoms): 295 s on one H100."]}